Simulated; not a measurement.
{"formula": "C8H9NO6", "space_group": "Pc", "property": "spin–orbit splittings at the band edges", "method": {"name": "r²SCAN with spin–orbit coupling", "program": "dft", "known_error": "In our tests on 11 semiconductors with no atom heavier than tellurium, r²SCAN's split-off energies were typically 5% under the measured ones (in Carrier and Wei, arXiv:cond-mat/0403409), while its gaps are usually too narrow, and its spin splittings have had only one test against measurement (Sakano et al., arXiv:1205.3005)."}, "notes": ["The bands, and so the gap, were made self-consistent with spin–orbit coupling, with no atom moved.", "Coordinates of k are in the reciprocal axes of the conventional cell.", "The remaining notes are on the crystal's structure and ground state.", "In a crystal of molecules, the gap in r²SCAN+rVV10 was typically 35 to 45% narrower than by G₀W₀ in our tests."], "structure": {"cell": {"a": 5.689, "b": 5.157, "c": 15.403, "beta": 95.73}, "sites": [["C", "2a", 0, 0.0064, 0], ["C", "2a", 0.0631, 0.2896, 0.3847], ["C", "2a", 0.1311, 0.065, 0.4319], ["C", "2a", 0.2485, 0.373, 0.6751], ["C", "2a", 0.4978, 0.3075, 0.7149], ["C", "2a", 0.5329, 0.012, 0.7162], ["C", "2a", 0.7439, 0.3515, 0.473], ["C", "2a", 0.8704, 0.4315, 0.4059], ["H", "2a", 0.0435, 0.1743, 0.0409], ["H", "2a", 0.1629, 0.3518, 0.3323], ["H", "2a", 0.3794, 0.0142, 0.8609], ["H", "2a", 0.5101, 0.3777, 0.7823], ["H", "2a", 0.592, 0.4513, 0.494], ["H", "2a", 0.6394, 0.3852, 0.1613], ["H", "2a", 0.7225, 0.077, 0.5691], ["H", "2a", 0.8204, 0.3926, 0.8705], ["H", "2a", 0.9235, 0.3451, 0.6979], ["O", "2a", 0.087, 0.2889, 0.7241], ["O", "2a", 0.2098, 0.4908, 0.607], ["O", "2a", 0.3144, 0.0809, 0.9156], ["O", "2a", 0.4716, 0.1142, 0.2793], ["O", "2a", 0.621, 0.0851, 0.1516], ["O", "2a", 0.6665, 0.4211, 0.6668], ["N", "2a", 0.8138, 0.1365, 0.5169]], "relaxed_in": "r²SCAN+rVV10", "starting_structure": "a measured one from the Crystallography Open Database"}, "values": {"r²SCAN_gap_without_the_coupling_eV": 3.23, "r²SCAN_gap_with_the_coupling_eV": 3.23, "valence_top_at": "zone-boundary point k = (0, 0.5, 0)", "conduction_bottom_at": "zone-boundary point k = (0, 0.5, 0)", "valence_spin_splitting_meV": 0, "valence_spin_splitting_coefficient_α_eV_Å": "under 0.05", "conduction_spin_splitting_meV": 0, "conduction_spin_splitting_coefficient_α_eV_Å": "under 0.05"}, "ground_state": {"method": "r²SCAN+rVV10", "program": "dft", "energy_above_hull_meV_per_atom": 186, "magnetic_order": "none"}, "notes_on_the_results": {"notes": ["Without the coupling, neither edge is a threefold level that lies clear of the other bands, so no split-off energy is given.", "Spins at the valence edge: the band's two branches lie within 1 meV of each other. Near the zone-boundary point k = (0, 0.5, 0) they have no splitting that is linear in k, or one with a coefficient under 0.05 eV Å.", "Spins at the conduction edge: the band's two branches lie within 1 meV of each other. Near the zone-boundary point k = (0, 0.5, 0) they have no splitting that is linear in k, or one with a coefficient under 0.05 eV Å.", "The remaining notes are on the crystal's structure and ground state.", "Its volume ends 8% smaller than in the measured structure from which it began. The calculation leaves out thermal and zero-point expansion."]}, "run_times": {"this_property": ["r²SCAN single point, 2 runs (48 atoms): 11 s (105 k-points) and 13 s (24 k-points) on 16 vCPUs.", "r²SCAN single point with band energies, 2 runs (48 atoms, 24 k-points): 27 s (bands at 23 k-points) and 48 s (bands at 76 k-points) on 16 vCPUs (Intel Xeon).", "r²SCAN+SOC single point with band energies (48 atoms, 24 k-points, with a search for the band edges over many further k-points): 2.8 min on 16 vCPUs (Intel Xeon).", "Together these used 71 vCPU-minutes."]}}